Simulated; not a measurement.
{"formula": "BaAgPuO5", "space_group": "C2/c", "property": "magnetic ground state among collinear orders", "method": {"name": "r²SCAN+U (U = 1 eV on Pu)", "program": "dft", "known_error": "Our tests don't give its error for the magnetic order of a compound of Np or Pu, and it can choose the wrong order, or give one to a crystal that really has none."}, "notes": ["The moments are spins alone, and a site's is that within a sphere whose radius is about 0.4 of its atom's shortest bond.", "A label such as O2 counts that element's sites, in the structure's order.", "The values with spin–orbit coupling rest on a further run, with no atom moved and the spins started along c. All the others leave it out. A small change in an actinide's spin doesn't show that the coupling matters little.", "The moments on plutonium are the spins alone, without the orbital moment, which opposes the spin and is usually as large or larger. The real moments on plutonium, and their order, may be quite different, or they may vanish.", "With spin–orbit coupling a gap in r²SCAN+U is usually too narrow, so it needn't be nearer the real one than the gap without."], "caution": "Some of these results are doubtful; see the notes after them.", "values": {"magnetic_order": "antiferromagnetic", "kind_of_order_is_decided_in_this_method": true, "net_moment_μB_per_formula_unit": 0.0, "site_moments_μB": {"Pu": [1.16, -1.16], "O2": [0.06, -0.06], "O3": [0.08, -0.08]}, "with_spin_orbit": {"sizes_of_spin_moments_μB": {"Pu": 1.06}}, "without_it_on_the_same_k_points": {"sizes_of_spin_moments_μB": {"Pu": 1.16}}, "list_of_orders": [{"order": "the ground state's order (spins opposed in all of the Pu–Pu pairs at 4.23 Å and none at 6.29 Å)", "energy_meV_per_magnetic_atom": -5.1}, {"order": "spins opposed in all of the Pu–Pu pairs at 4.23 Å and all at 6.29 Å", "energy_meV_per_magnetic_atom": -4.9}, {"order": "spins opposed in all of the Pu–Pu pairs at 4.23 Å and half at 6.29 Å", "energy_meV_per_magnetic_atom": -4.7}, {"order": "spins opposed in half of the Pu–Pu pairs at 4.23 Å and all at 6.29 Å", "energy_meV_per_magnetic_atom": -3.1}, {"order": "parallel spins", "energy_meV_per_magnetic_atom": 0}]}, "structure": {"cell": {"a": 7.792, "b": 9.877, "c": 8.118, "beta": 115.83}, "sites": [["Ag", "4e", 0, 0.0132, 0.25], ["Ba", "4e", 0, 0.4289, 0.25], ["Pu", "4c", 0.25, 0.25, 0], ["O", "4e", 0, 0.7061, 0.25], ["O", "8f", 0.0964, 0.199, 0.1134], ["O", "8f", 0.2193, 0.4453, 0.0615]], "relaxed_in": "r²SCAN+U (U = 1 eV on Pu)", "starting_structure": "a calculated one from the Alexandria database"}, "ground_state": {"method": "r²SCAN+U", "program": "dft", "energy_above_hull_meV_per_atom": 98}, "notes_on_the_results": {"notes": ["By their coarse meshes of k-points, the list's energies can be several meV off.", "Spins are opposed in all of the Pu–Pu pairs at 4.23 Å. The spins form alternating (001) layers, 3.7 Å apart. The pairs that O bridges at over 140° are Pu–O–Pu at 4.23 Å (157°), all opposed.", "This is the lowest state found from nine collinear starts. The list's distances and energies, per Pu, are from rougher runs with fewer k-points, on the structure relaxed from parallel spins. With the full k-points, and relaxed only where that promised a gain, this state lies 5.1 meV per Pu below parallel spins. Relaxing this order promised next to no gain, so its structure is the one to which the parallel start relaxed. The list leaves out further states, from −2.6 up.", "The electrons with a U may settle in several states, and this is the lowest that a search found in this cell."]}}